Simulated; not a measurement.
{"material": "FeCo₂Ga on diamond(110)", "family": "contacts to diamond", "design": {"semiconductor": "diamond", "face": "(110)", "contact": "FeCo2Ga", "termination": null}, "name": "FeCo₂Ga on diamond(110)", "semiconductor": "diamond", "semiconductor_face": "(110)", "contact": "FeCo2Ga", "contact_structure": "relaxed from COD 1524168", "contact_space_group": "Fm-3m", "spin": "parallel moments", "terminating_element": null, "segregated_element": null, "method": "Periodic cells of alternating semiconductor and contact, each with two interfaces and its own orientation of the contact, which takes the strain. The learned potential PET-MAD chose each cell's endings and arrangement. Our DFT code then relaxed all but the semiconductor's middle in r²SCAN (PAW, 480 eV). A barrier joins r²SCAN's Fermi level to the bulk's HSE06 band edges through the electrostatic potential in that middle, with spin–orbit coupling in the valence edge. It and the interface energy are means of the cell's two interfaces. The interface energy is against the bulk semiconductor and the strained contact, whose strain energy is the learned potential's, at the chemical potentials given, which are in the middle of any range that is left free, and against the pure element for any added atoms. That with no reservoir has each cell at the potentials that favour it least, of those that the two crystals allow. A relaxation has settled once its forces are under 0.12 eV/Å and the next step promises under 0.03 eV, or once they are under 0.35 eV/Å and two steps have gained under 0.03 eV.", "check_against_measurements": {"summary": "This method failed its comparison with measurements on such contacts. Against published hole barriers of 38 contacts on bare or terminated diamond, it was 0.62 eV off (root mean square), and 0.31 eV too high on average. The difference between two contacts or terminations was 0.66 eV off, which ties with the 0.67 eV of predicting none. Compounds and interface energies are unchecked. That comparison came before terminated faces were made to keep their order, and a rerun of most of those cases was no better. The calculated gap is 5.30 eV, against a measured 5.47 (as quoted by Baumann and Nemanich, Journal of Applied Physics 83, 2072, 1998). So these values are this method's, and aren't known to be a real contact's.", "properties": {}}, "notes": ["with one cell, the barrier is that of the arrangement found, and another search could give a different one", "every interface is clean and at 0 K; the search lets the outer 3 to 4 Å of each crystal mix, which for a reactive metal can take up most or all of the contact, as that may be only 11 Å thick", "the search is short and can miss the lowest arrangement, and the barriers have no image lowering or band bending", "the k-mesh is shifted to leave out the zone's centre, so states at a band's very edge aren't sampled; a negative barrier means that the Fermi level lies in the band, and its size is rough", "VASP supplied the band edges' small steps from the k-mesh to the true extrema, and the spin–orbit shift", "the learned potential has no spin; in r²SCAN the moments were set parallel and no other order was tried, though the real crystal may be antiferromagnetic or nonmagnetic"], "caution": "Some of these results are doubtful; see the notes after them.", "electron_barrier_eV": 4.17, "hole_barrier_eV": 1.12, "hse06_band_gap_eV": 5.3, "interface_energy_J_per_m2": 5.54, "interface_energy_with_no_reservoir_J_per_m2": 5.6, "values_are": "means over the cells", "cells_without_a_result": 0, "barrier_standard_error_eV": 0.14, "barrier_standard_error_is": "from the 0.14 eV by which such a contact's cells usually scatter", "chemical_potentials_against_the_elements_eV": {"C": 0.0, "Fe": -0.36, "Co": -0.18, "Ga": -0.36}, "cells": [{"contact_face": "(111)", "contact_strains_percent": [2.5, -5.8], "area_angstrom2": 53.8, "formula": "C150Co33Fe16Ga16", "electron_barrier_eV": 4.17, "hole_barrier_eV": 1.12, "interface_energy_J_per_m2": 5.54, "k_mesh": [4, 4, 1], "largest_force_eV_per_angstrom": 0.345, "relaxation_settled": false, "thickest_mixed_layer_angstrom": 0.0, "contact_atoms": 65, "contact_atoms_over_3.6_angstrom_from_the_semiconductors": 40, "structure_from_the_learned_potential": {"lattice_angstrom": [[0.0, 7.121, 0.0], [-7.553, 0.0, 0.0], [1.272, 2.125, 29.465]], "species": ["Co", "Co", "Co", "Co", "Fe", "Fe", "Fe", "Fe", "Co", "Co", "Co", "Co", "Ga", "Ga", "Ga", "Ga", "Co", "Co", "Co", "Co", "C", "C", "C", "C", "C", "C", "C", "C", "C", "C", "C", "C", "C", "C", "C", "C", "C", "C", "C", "C", "C", "C", "C", "C", "C", "C", "C", "C", "C", "C", "C", "C", "C", "C", "C", "C", "C", "C", "C", "C", "C", "C", "C", "C", "C", "C", "C", "C", "C", "C", "C", "C", "C", "C", "C", "C", "C", "C", "C", "C", "C", "C", "C", "C", "C", "C", "C", "C", "C", "C", "C", "C", "C", "C", "C", "C", "C", "C", "C", "C", "C", "C", "C", "C", "C", "C", "C", "C", "C", "C", "C", "C", "C", "C", "C", "C", "C", "C", "C", "C", "C", "C", "C", "C", "C", "C", "C", "C", "C", "C", "C", "C", "C", "C", "C", "C", "C", "C", "C", "C", "C", "C", "C", "C", "C", "C", "C", "C", "C", "C", "C", "C", "C", "C", "C", "C", "C", "C", "C", "C", "C", "C", "C", "C", "C", "C", "C", "C", "C", "C", "Fe", "Co", "Fe", "Fe", "Fe", "Co", "Co", "Co", "Co", "Ga", "Ga", "Ga", "Ga", "Co", "Co", "Co", "Co", "Fe", "Fe", "Fe", "Fe", "Co", "Co", "Co", "Co", "Ga", "Ga", "Ga", "Ga", "Co", "Co", "Co", "Co", "Fe", "Fe", "Fe", "Fe", "Co", "Co", "Co", "Co", "Ga", "Ga", "Ga", "Ga"], "cartesian_positions_angstrom": [[-2.8, 5.768, -12.953], [-4.751, 2.219, -12.969], [-0.936, 2.143, -12.831], [-6.599, 5.685, -12.789], [-2.932, 0.819, -12.14], [-4.596, 4.375, -12.124], [-6.496, 0.851, -12.078], [-1.053, 4.41, -12.07], [-0.937, 6.697, -11.435], [-6.606, 3.155, -11.455], [-2.814, 2.988, -11.313], [-4.725, 6.557, -11.304], [-0.633, 1.655, -10.394], [-4.752, 1.866, -10.462], [-2.8, 5.424, -10.449], [-6.924, 5.208, -10.355], [-2.685, 0.719, -9.788], [-4.865, 4.276, -9.786], [-6.364, 0.2, -9.741], [-1.196, 3.755, -9.737], [-1.314, 0.805, -8.152], [-6.251, 4.364, -8.156], [-7.538, 0.066, -8.136], [-3.774, 0.819, -8.143], [-3.784, 4.372, -8.139], [-0.023, 3.619, -8.136], [-5.089, 0.078, -8.131], [-2.463, 3.64, -8.127], [-2.543, 0.024, -8.057], [-5.019, 3.585, -8.057], [-6.313, 0.854, -8.022], [-1.242, 4.418, -8.02], [-6.288, 5.345, -6.956], [-1.272, 1.789, -6.955], [-5.044, 6.209, -6.953], [-2.514, 2.653, -6.951], [-3.77, 1.786, -6.946], [-3.785, 5.346, -6.948], [-0.013, 2.655, -6.94], [-7.542, 6.22, -6.938], [-2.528, 6.194, -6.92], [-5.027, 2.632, -6.922], [-6.305, 1.821, -6.906], [-1.251, 5.385, -6.906], [-6.292, 4.435, -5.671], [-1.259, 0.889, -5.668], [-0.007, 3.558, -5.662], [-3.781, 4.444, -5.669], [-7.55, 0.007, -5.663], [-2.511, 3.569, -5.668], [-3.776, 0.883, -5.672], [-5.034, 7.117, -5.667], [-5.028, 3.552, -5.655], [-2.518, 0.0, -5.657], [-6.291, 0.889, -5.647], [-1.252, 4.459, -5.644], [-1.258, 1.782, -4.406], [0.002, 2.667, -4.401], [-6.295, 5.338, -4.413], [0.005, 6.234, -4.405], [-3.775, 5.34, -4.408], [-2.518, 2.67, -4.41], [-5.034, 2.668, -4.398], [-3.776, 1.776, -4.41], [-5.038, 6.226, -4.408], [-2.514, 6.229, -4.401], [-1.253, 5.346, -4.393], [-6.292, 1.778, -4.397], [0.0, 0.0, -3.147], [-1.259, 4.451, -3.147], [0.0, 3.561, -3.147], [-1.259, 0.89, -3.147], [-5.036, 0.0, -3.147], [-6.294, 4.451, -3.147], [-5.036, 3.561, -3.147], [-6.294, 0.89, -3.147], [-2.518, 0.0, -3.147], [-3.777, 4.451, -3.147], [-2.518, 3.561, -3.147], [-3.777, 0.89, -3.147], [-6.294, 1.78, -1.888], [0.0, 6.231, -1.888], [-6.294, 5.341, -1.888], [0.0, 2.67, -1.888], [-3.777, 1.78, -1.888], [-5.036, 6.231, -1.888], [-3.777, 5.341, -1.888], [-5.036, 2.67, -1.888], [-1.259, 1.78, -1.888], [-2.518, 6.231, -1.888], [-1.259, 5.341, -1.888], [-2.518, 2.67, -1.888], [-5.036, 3.561, -0.629], [-6.294, 0.89, -0.629], [-5.036, 0.0, -0.629], [-6.294, 4.451, -0.629], [-2.518, 3.561, -0.629], [-3.777, 0.89, -0.629], [-2.518, 0.0, -0.629], [-3.777, 4.451, -0.629], [0.0, 3.561, -0.629], [-1.259, 0.89, -0.629], [0.0, 0.0, -0.629], [-1.259, 4.451, -0.629], [-3.777, 5.341, 0.629], [-5.036, 2.67, 0.629], [-3.777, 1.78, 0.629], [-5.036, 6.231, 0.629], [-1.259, 5.341, 0.629], [-2.518, 2.67, 0.629], [-1.259, 1.78, 0.629], [-2.518, 6.231, 0.629], [-6.294, 5.341, 0.629], [-7.553, 2.67, 0.629], [-6.294, 1.78, 0.629], [-7.553, 6.231, 0.629], [-2.518, 0.0, 1.888], [-3.777, 4.451, 1.888], [-2.518, 3.561, 1.888], [-3.777, 0.89, 1.888], [0.0, 0.0, 1.888], [-1.259, 4.451, 1.888], [0.0, 3.561, 1.888], [-1.259, 0.89, 1.888], [-5.036, 0.0, 1.888], [-6.294, 4.451, 1.888], [-5.036, 3.561, 1.888], [-6.294, 0.89, 1.888], [-1.259, 1.78, 3.147], [-2.518, 6.231, 3.147], [-1.259, 5.341, 3.147], [-2.518, 2.67, 3.147], [-6.294, 1.78, 3.147], [-7.553, 6.231, 3.147], [-6.294, 5.341, 3.147], [-7.553, 2.67, 3.147], [-3.777, 1.78, 3.147], [-5.036, 6.231, 3.147], [-3.777, 5.341, 3.147], [-5.036, 2.67, 3.147], [-6.31, 0.876, 4.393], [-6.284, 4.443, 4.397], [-5.026, 3.585, 4.398], [-2.517, 3.562, 4.406], [-0.009, 3.572, 4.395], [-3.771, 4.461, 4.403], [-2.516, 0.005, 4.404], [-1.253, 0.882, 4.412], [-5.042, 0.019, 4.402], [-1.259, 4.448, 4.424], [-7.551, 7.101, 4.416], [-3.783, 0.886, 4.425], [-6.313, 1.839, 5.528], [-7.525, 6.145, 5.648], [-5.066, 2.653, 5.64], [-6.249, 5.317, 5.653], [-0.007, 2.668, 5.651], [-2.496, 6.204, 5.659], [-1.238, 5.336, 5.68], [-2.54, 2.663, 5.674], [-3.774, 5.386, 5.669], [-3.792, 1.808, 5.678], [-1.267, 1.798, 5.689], [-5.046, 6.254, 5.681], [-3.805, 4.432, 6.823], [-2.392, 7.097, 6.831], [-2.671, 3.565, 6.845], [-1.261, 0.82, 6.838], [-7.428, 3.465, 6.928], [-5.159, 7.105, 6.942], [-5.665, 4.121, 7.26], [-7.279, 7.002, 7.326], [-5.934, 1.716, 7.342], [-1.264, 4.548, 7.554], [-3.711, 1.018, 7.568], [-3.48, 3.626, 8.558], [-1.65, 0.038, 8.602], [-5.37, 7.029, 8.81], [-7.249, 3.368, 8.832], [-1.706, 2.249, 9.309], [-3.416, 5.805, 9.314], [-7.298, 5.735, 9.386], [-5.232, 2.252, 9.556], [-7.287, 0.971, 10.052], [-5.327, 4.562, 10.088], [-1.581, 4.454, 10.2], [-3.443, 0.861, 10.258], [-1.521, 6.673, 10.995], [-3.466, 3.129, 11.023], [-5.4, 6.674, 11.068], [-7.188, 3.086, 11.104], [-7.249, 5.293, 11.805], [-5.31, 1.718, 11.899], [-3.436, 5.34, 11.732], [-1.586, 1.768, 11.738], [-1.575, 3.955, 12.59], [-7.261, 0.437, 12.508], [-5.316, 4.004, 12.523], [-3.421, 0.384, 12.622], [-3.464, 2.615, 13.403], [-1.538, 6.168, 13.395], [-7.201, 2.609, 13.416], [-5.369, 6.195, 13.383], [-5.313, 1.221, 14.255], [-3.443, 4.816, 14.128], [-1.566, 1.256, 14.148], [-7.232, 4.784, 14.195], [-1.577, 3.415, 14.964], [-7.245, -0.104, 14.914], [-5.318, 3.45, 14.924], [-3.42, -0.154, 14.983], [-3.482, 2.065, 15.791], [-1.513, 5.623, 15.778], [-7.172, 2.1, 15.747], [-5.386, 5.671, 15.715]]}, "structure_relaxed_in_r2scan": {"lattice_angstrom": [[0.0, 7.121, 0.0], [-7.553, 0.0, 0.0], [1.239, 3.373, 29.968]], "species": ["Co", "Co", "Co", "Co", "Fe", "Fe", "Fe", "Fe", "Co", "Co", "Co", "Co", "Ga", "Ga", "Ga", "Ga", "Co", "Co", "Co", "Co", "C", "C", "C", "C", "C", "C", "C", "C", "C", "C", "C", "C", "C", "C", "C", "C", "C", "C", "C", "C", "C", "C", "C", "C", "C", "C", "C", "C", "C", "C", "C", "C", "C", "C", "C", "C", "C", "C", "C", "C", "C", "C", "C", "C", "C", "C", "C", "C", "C", "C", "C", "C", "C", "C", "C", "C", "C", "C", "C", "C", "C", "C", "C", "C", "C", "C", "C", "C", "C", "C", "C", "C", "C", "C", "C", "C", "C", "C", "C", "C", "C", "C", "C", "C", "C", "C", "C", "C", "C", "C", "C", "C", "C", "C", "C", "C", "C", "C", "C", "C", "C", "C", "C", "C", "C", "C", "C", "C", "C", "C", "C", "C", "C", "C", "C", "C", "C", "C", "C", "C", "C", "C", "C", "C", "C", "C", "C", "C", "C", "C", "C", "C", "C", "C", "C", "C", "C", "C", "C", "C", "C", "C", "C", "C", "C", "C", "C", "C", "C", "C", "Fe", "Co", "Fe", "Fe", "Fe", "Co", "Co", "Co", "Co", "Ga", "Ga", "Ga", "Ga", "Co", "Co", "Co", "Co", "Fe", "Fe", "Fe", "Fe", "Co", "Co", "Co", "Co", "Ga", "Ga", "Ga", "Ga", "Co", "Co", "Co", "Co", "Fe", "Fe", "Fe", "Fe", "Co", "Co", "Co", "Co", "Ga", "Ga", "Ga", "Ga"], "cartesian_positions_angstrom": [[-2.832, 5.418, -12.979], [-4.716, 1.857, -12.972], [-0.95, 1.861, -13.015], [-6.6, 5.423, -13.008], [-2.824, 0.649, -12.196], [-4.723, 4.212, -12.197], [-6.601, 0.618, -12.192], [-0.947, 4.176, -12.19], [-0.944, 6.489, -11.371], [-6.6, 2.932, -11.367], [-2.796, 2.977, -11.374], [-4.753, 6.54, -11.374], [-0.74, 1.579, -10.449], [-4.68, 1.844, -10.379], [-2.867, 5.408, -10.384], [-6.81, 5.14, -10.432], [-2.714, 0.648, -9.786], [-4.831, 4.206, -9.788], [-6.354, 0.208, -9.763], [-1.198, 3.765, -9.761], [-1.296, 0.816, -8.126], [-6.251, 4.379, -8.124], [-7.532, 0.069, -8.105], [-3.777, 0.835, -8.1], [-3.768, 4.393, -8.102], [-0.016, 3.631, -8.104], [-5.079, 0.081, -8.082], [-2.468, 3.64, -8.081], [-2.538, 0.039, -8.031], [-5.01, 3.601, -8.031], [-6.305, 0.852, -8.002], [-1.243, 4.413, -8.001], [-6.283, 5.354, -6.947], [-1.263, 1.791, -6.951], [-5.037, 6.207, -6.95], [-2.507, 2.645, -6.948], [-3.77, 1.794, -6.929], [-3.777, 5.354, -6.935], [-0.007, 2.658, -6.942], [-7.541, 6.221, -6.94], [-2.52, 6.197, -6.917], [-5.027, 2.639, -6.914], [-6.298, 1.829, -6.91], [-1.248, 5.39, -6.91], [-6.294, 4.444, -5.668], [-1.259, 0.881, -5.674], [-0.002, 3.561, -5.663], [-3.776, 4.442, -5.668], [-7.551, 0.0, -5.66], [-2.516, 3.557, -5.664], [-3.772, 0.876, -5.666], [-5.037, 7.119, -5.667], [-5.032, 3.561, -5.655], [-2.516, -0.006, -5.655], [-6.297, 0.883, -5.656], [-1.255, 4.444, -5.656], [-1.254, 1.775, -4.414], [-0.0, 2.668, -4.405], [-6.292, 5.341, -4.41], [0.002, 6.226, -4.404], [-3.778, 5.336, -4.411], [-2.512, 2.663, -4.406], [-5.036, 2.667, -4.403], [-3.775, 1.777, -4.412], [-5.035, 6.229, -4.408], [-2.518, 6.225, -4.401], [-1.258, 5.337, -4.408], [-6.296, 1.777, -4.407], [0.0, 0.0, -3.147], [-1.259, 4.451, -3.147], [0.0, 3.561, -3.147], [-1.259, 0.89, -3.147], [-5.036, 0.0, -3.147], [-6.294, 4.451, -3.147], [-5.036, 3.561, -3.147], [-6.294, 0.89, -3.147], [-2.518, 0.0, -3.147], [-3.777, 4.451, -3.147], [-2.518, 3.561, -3.147], [-3.777, 0.89, -3.147], [-6.294, 1.78, -1.888], [0.0, 6.231, -1.888], [-6.294, 5.341, -1.888], [0.0, 2.67, -1.888], [-3.777, 1.78, -1.888], [-5.036, 6.231, -1.888], [-3.777, 5.341, -1.888], [-5.036, 2.67, -1.888], [-1.259, 1.78, -1.888], [-2.518, 6.231, -1.888], [-1.259, 5.341, -1.888], [-2.518, 2.67, -1.888], [-5.036, 3.561, -0.629], [-6.294, 0.89, -0.629], [-5.036, 0.0, -0.629], [-6.294, 4.451, -0.629], [-2.518, 3.561, -0.629], [-3.777, 0.89, -0.629], [-2.518, 0.0, -0.629], [-3.777, 4.451, -0.629], [0.0, 3.561, -0.629], [-1.259, 0.89, -0.629], [0.0, 0.0, -0.629], [-1.259, 4.451, -0.629], [-3.777, 5.341, 0.629], [-5.036, 2.67, 0.629], [-3.777, 1.78, 0.629], [-5.036, 6.231, 0.629], [-1.259, 5.341, 0.629], [-2.518, 2.67, 0.629], [-1.259, 1.78, 0.629], [-2.518, 6.231, 0.629], [-6.294, 5.341, 0.629], [-7.553, 2.67, 0.629], [-6.294, 1.78, 0.629], [-7.553, 6.231, 0.629], [-2.518, 0.0, 1.888], [-3.777, 4.451, 1.888], [-2.518, 3.561, 1.888], [-3.777, 0.89, 1.888], [0.0, 0.0, 1.888], [-1.259, 4.451, 1.888], [0.0, 3.561, 1.888], [-1.259, 0.89, 1.888], [-5.036, 0.0, 1.888], [-6.294, 4.451, 1.888], [-5.036, 3.561, 1.888], [-6.294, 0.89, 1.888], [-1.259, 1.78, 3.147], [-2.518, 6.231, 3.147], [-1.259, 5.341, 3.147], [-2.518, 2.67, 3.147], [-6.294, 1.78, 3.147], [-7.553, 6.231, 3.147], [-6.294, 5.341, 3.147], [-7.553, 2.67, 3.147], [-3.777, 1.78, 3.147], [-5.036, 6.231, 3.147], [-3.777, 5.341, 3.147], [-5.036, 2.67, 3.147], [-6.298, 0.866, 4.398], [-6.292, 4.446, 4.407], [-5.038, 3.585, 4.412], [-2.521, 3.564, 4.403], [-0.004, 3.566, 4.401], [-3.784, 4.46, 4.41], [-2.519, -0.002, 4.408], [-1.256, 0.885, 4.414], [-5.034, -0.002, 4.408], [-1.257, 4.436, 4.421], [-7.553, 7.114, 4.414], [-3.783, 0.88, 4.422], [-6.295, 1.832, 5.531], [-7.533, 6.162, 5.62], [-5.049, 2.628, 5.586], [-6.271, 5.343, 5.64], [0.007, 2.67, 5.664], [-2.503, 6.199, 5.666], [-1.243, 5.339, 5.648], [-2.535, 2.64, 5.662], [-3.788, 5.373, 5.688], [-3.797, 1.793, 5.649], [-1.249, 1.786, 5.696], [-5.054, 6.258, 5.688], [-3.778, 4.407, 6.851], [-2.371, 7.069, 6.861], [-2.714, 3.502, 6.856], [-1.252, 0.798, 6.856], [-7.427, 3.456, 6.96], [-5.196, 7.082, 6.969], [-5.73, 4.29, 7.373], [-7.275, 6.91, 7.359], [-6.04, 1.729, 7.398], [-1.303, 4.578, 7.59], [-3.733, 1.053, 7.596], [-3.503, 3.528, 8.589], [-1.683, -0.061, 8.644], [-5.38, 6.954, 8.851], [-7.271, 3.319, 8.849], [-1.69, 2.192, 9.42], [-3.471, 5.723, 9.46], [-7.3, 5.697, 9.475], [-5.275, 2.228, 9.613], [-7.271, 0.938, 10.196], [-5.371, 4.516, 10.322], [-1.605, 4.477, 10.292], [-3.475, 0.893, 10.323], [-1.589, 6.78, 11.147], [-3.477, 3.244, 11.157], [-5.377, 6.774, 11.213], [-7.269, 3.217, 11.194], [-7.264, 5.544, 11.978], [-5.378, 1.989, 12.012], [-3.479, 5.545, 11.996], [-1.588, 1.973, 11.969], [-1.591, 4.302, 12.799], [-7.26, 0.737, 12.801], [-5.377, 4.307, 12.819], [-3.482, 0.748, 12.804], [-3.478, 3.069, 13.632], [-1.596, 6.628, 13.634], [-7.263, 3.058, 13.665], [-5.369, 6.626, 13.671], [-5.369, 1.832, 14.482], [-3.48, 5.382, 14.49], [-1.592, 1.824, 14.481], [-7.261, 5.39, 14.474], [-1.586, 4.15, 15.287], [-7.252, 0.584, 15.302], [-5.373, 4.148, 15.304], [-3.484, 0.593, 15.286], [-3.47, 2.917, 16.116], [-1.603, 6.475, 16.117], [-7.261, 2.902, 16.139], [-5.363, 6.464, 16.144]]}}], "notes_on_the_results": {"notes": ["the relaxation of cell 1 stopped before it had settled, so those values aren't a fully relaxed interface's", "the search could add or remove atoms at the chemical potentials given, as if from a reservoir, and the interface energy includes what that gained; had the two crystals been their only source, with pure elements left over, the same cells would give 5.60 J/m², or less if those elements reacted in turn"]}, "run_times": ["structure search with the learned potential PET-MAD (215 atoms): 1,269 s on 16 vCPUs (AMD EPYC).", "r²SCAN relaxation in our DFT code (215 atoms): 1,080 s on 16 vCPUs (AMD EPYC).", "r²SCAN single point in our DFT code (215 atoms): 7,118 s on 16 vCPUs (Intel Xeon)."]}